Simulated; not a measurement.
{"formula": "TiCuGe", "space_group": "P-62m", "property": "electric field gradients and quadrupole couplings", "method": {"name": "r²SCAN", "program": "dft", "known_error": "In our tests on 74 crystals, none a known magnet or with a U, 83 quadrupole couplings lay typically 10% from the measured ones, but small ones can be far off, and in four salts with nearly degenerate d orbitals Fe's Mössbauer splittings were mostly 1.6 to 3 times too large."}, "notes": ["The gradients are for atoms at rest. Vzz is the tensor's principal value of largest size. A coupling is the size of eQVzz/h, for the isotope's tabulated quadrupole moment Q (Stone, IAEA, INDC(NDS)-0833, 2021). A site's number counts its element's sites in the structure's order.", "The gradients are those of the magnetic state, whose order, uneven filling of the orbitals or slight distortion can give a site a gradient or an asymmetry that the structure's symmetry forbids. Where it makes a site's atoms differ, the largest is given. An NQR line leaves out the hyperfine field of that order, which would split it.", "The remaining notes are on the crystal's structure and ground state.", "r²SCAN can give a metal moments that are too large, or that the real one lacks, and can choose the wrong order."], "caution": "Some of these results are doubtful; see the notes after them.", "structure": {"cell": {"a": 6.245, "c": 3.862}, "sites": [["Ti", "3f", 0.4262, 0, 0], ["Cu", "3g", 0.7579, 0, 0.5], ["Ge", "1a", 0, 0, 0], ["Ge", "2d", "1/3", "2/3", 0.5]], "relaxed_in": "r²SCAN", "starting_structure": "a calculated one from the Alexandria database"}, "values": {"sites": {"Ti": {"Vzz_1e21_V_per_m2": -1.23, "asymmetry": 0.13, "isotope": "49Ti", "quadrupole_coupling_size_MHz": 7.36, "highest_NQR_line_MHz": 1.58}, "Cu": {"Vzz_1e21_V_per_m2": -0.34, "asymmetry": 0.83, "Vzz_axis": "at right angles to c", "isotope": "63Cu", "quadrupole_coupling_size_MHz": 1.8, "highest_NQR_line_MHz": 0.999}, "Ge1": {"Vzz_1e21_V_per_m2": 0.88, "asymmetry": 0.0, "isotope": "73Ge", "quadrupole_coupling_size_MHz": 4.17, "highest_NQR_line_MHz": 0.695}, "Ge2": {"Vzz_1e21_V_per_m2": -6.5, "asymmetry": 0.0, "isotope": "73Ge", "quadrupole_coupling_size_MHz": 30.8, "highest_NQR_line_MHz": 5.14}}}, "ground_state": {"method": "r²SCAN", "program": "dft", "energy_above_hull_meV_per_atom": 25, "magnetic_order": "antiferromagnetic"}, "notes_on_the_results": {"notes": ["By Löwdin's projections, Cu's d orbitals hold 9.69 electrons, and dxy + dx²−y² − (dxz + dyz)/2 − dz² is 0.00, with z along the axis of Vzz. These counts move charge from anions to cations, so they compare only between sites with like neighbours, and to about 0.03 electron. A positive imbalance makes Vzz more positive, but uneven p orbitals, which aren't counted, often outweigh it.", "At Ti, Ge1 and Ge2, a coarser mesh of k-points may change the gradient by up to a quarter, or by 0.04 × 10²¹ V/m² where it is small.", "Where the asymmetry is near 1, Vzz's sign and axis say little.", "The remaining notes are on the crystal's structure and ground state.", "The crystal lies 25 meV per atom above another structure of this formula, one built by analogy with a form of HfCuGe, in space group I4/mmm."]}, "run_times": {"this_property": ["r²SCAN single point with electric field gradients, 2 runs (18 atoms, spin-polarised): 73 s (448 k-points) and 98 s (900 k-points) on 16 vCPUs (Intel Xeon).", "r²SCAN single point (18 atoms, 448 k-points, spin-polarised): 72 s on 16 vCPUs (Intel Xeon).", "Together these used 65 vCPU-minutes."]}}